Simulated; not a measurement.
{"formula": "Al2Si2O5(OH)4", "space_group": "Cc", "property": "orbital make-up of the electronic states", "method": {"name": "r²SCAN+rVV10, with Löwdin's projections of the states", "program": "our DFT code", "known_error": "In our tests on 61 crystals, our DFT code and VASP agreed within 0.05 eV on a centre and 1 point on a share nine times in ten, but another choice of orbitals often changes a share by 10 to 60% of itself, and typically moves a centre by 0.1 eV, or by 0.3 for an early metal's d and 0.7 for a metal's p."}, "notes": ["Our DFT code projects the states on free atoms' orbitals, made orthogonal by Löwdin's method, and our own script averages over energy, so counts and shares are approximate.", "A shell's centre is the mean energy of the middle 80% of its filled states, over all its element's atoms, and its marks are the means around their 10% and 90% points. Its count includes its share of the bonds, so a formally empty shell has one too.", "What a shell has below the lowest energy that is counted, as in the 2s bands of N, O and F, is left out, so its count can be short.", "Energies are from the valence-band top, and states are counted down to −12 eV. A shell may have gaps between its marks, so its centre is a mean and needn't be a level. Weight in a distant band can pull a mark far out, and the centre too.", "The shares of the highest filled and the lowest empty state are means over any states that are degenerate with them. Those within 0.3 eV can differ, since a flatter band nearby can outweigh that state.", "The remaining notes are on the crystal's structure and ground state.", "The gap in r²SCAN+rVV10 is typically 20 to 30% too narrow, by our tests."], "caution": "Some of these results are doubtful; see the notes after them.", "values": {"filled_shells": {"Al 3p": {"electrons_per_atom": 0.7, "centre_eV": -3.74, "lower_mark_eV": -6.4, "upper_mark_eV": -1.6}, "H 1s": {"electrons_per_atom": 0.3, "centre_eV": -5.49, "lower_mark_eV": -6.8, "upper_mark_eV": -3.1}, "Si 3p": {"electrons_per_atom": 0.9, "centre_eV": -5.0, "lower_mark_eV": -7.2, "upper_mark_eV": -2.5}, "O 2p": {"electrons_per_atom": 5.1, "centre_eV": -2.9, "lower_mark_eV": -6.5, "upper_mark_eV": -0.5}}, "shares_within_0.3_eV_of_the_valence_band_top_percent": {"O 2p": 98, "Al 3p": 1, "the rest": 2}, "shares_within_0.3_eV_of_the_conduction_band_bottom_percent": {"H 1s": 26, "O 2p": 4, "Al 3p": 3, "Si 3p": 2, "the rest": 65}, "shares_of_the_highest_filled_state_percent": {"O 2p": 98, "the rest": 1}, "shares_of_the_lowest_empty_state_percent": {"H 1s": 28, "O 2p": 2, "the rest": 69}}, "structure": {"cell": {"a": 5.136, "b": 8.862, "c": 14.121, "beta": 89.97}, "sites": [["Al", "4a", 0, -0.013, 0], ["Al", "4a", 0.0061, 0.3492, 0.5008], ["H", "4a", 0.1057, 0.4139, 0.0908], ["H", "4a", 0.1744, 0.1349, 0.1335], ["H", "4a", 0.1709, 0.1802, 0.632], ["H", "4a", 0.4066, 0.2756, 0.4193], ["Si", "4a", 0.345, 0.0011, 0.8073], ["Si", "4a", 0.3574, 0.3299, 0.8071], ["O", "4a", 0.073, 0.3872, 0.7756], ["O", "4a", 0.0798, 0.0646, 0.2597], ["O", "4a", 0.1267, 0.1803, 0.5658], ["O", "4a", 0.1893, 0.4958, 0.5683], ["O", "4a", 0.1901, 0.1328, 0.0655], ["O", "4a", 0.3139, 0.3699, 0.4247], ["O", "4a", 0.3145, 0.0133, 0.9203], ["O", "4a", 0.3918, 0.1645, 0.7582], ["O", "4a", 0.3899, 0.321, 0.9203]], "relaxed_in": "r²SCAN+rVV10", "starting_structure": "a calculated one from the Materials Project"}, "ground_state": {"method": "r²SCAN+rVV10", "program": "our DFT code", "energy_above_hull_meV_per_atom": 9, "magnetic_order": "none"}, "notes_on_the_results": {"notes": ["The rest of the states lies in shells that aren't named, such as most elements' outer s, or in no orbital, as between the atoms. At the conduction-band bottom it is so large that the named shells are a poor description."]}, "run_times": {"this_property": ["Our DFT code, r²SCAN+rVV10 single point with density of states (34 atoms, 108 k-points, 676-point k-mesh for the density of states): 1.7 min on 16 vCPUs (AMD EPYC)."]}}